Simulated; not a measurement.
{"formula": "HoMnO3", "space_group": "P6_3cm", "property": "relaxed structure and ground state", "method": {"name": "B3LYP", "program": "our DFT code", "in_general": "The crystal is relaxed with density functional theory in our DFT code, a plane-wave PAW code, using B3LYP, a hybrid functional that was fitted to molecules, with a fifth of exact exchange, with spin. DFT starts from a learned potential's guess (PET-MAD or PET-OMat) where that lies near the starting structure, and from the starting structure too where the guess goes far. A few collinear magnetic orders are tried wherever a moment survives, and the relaxation keeps the starting symmetry unless such an order lowers it. All this is at 0 K, for perfectly ordered crystals, without zero-point energy, spin–orbit coupling, a Hubbard U or long-range dispersion forces. Here r²SCAN relaxes each crystal first and searches its magnetic orders. B3LYP then relaxes it again on a coarser k-mesh, and its energy is corrected to the usual mesh by the change that r²SCAN shows between the two. In HSE06, where we tested it, that leaves an error of about 2 meV per atom in an insulator, and up to 20 in a metal. Where both functionals give a crystal no moments and a gap of over 0.15 eV, and r²SCAN shows that the coarser mesh displaces its structure, that is corrected in the same way.", "caveats": ["Holding 4f in the core can leave false steps in formation energy against La and Lu, which keep it in the valence. We haven't measured them in B3LYP. A frozen 4f shell overstates the lanthanides' contraction. In our r²SCAN tests against measured cells, insulators' volumes were typically 2% too large with Pr or Nd and 1 to 2% too small with Dy to Tm, against 0.5% too large with Y, La or Lu.", "Our PAW files hold the 4f electrons of Ho in the core, as those of a trivalent ion, so its 4f moments and levels are left out unless a method treats that shell by name."]}, "notes": ["Ho is calculated as trivalent, with its 4f electrons held in the core, so their moment and levels are left out. Its PAW file is pslibrary's, regenerated by Quantum ESPRESSO 7.5's atomic code with an added f projector that was set by agreement with VASP.", "Holding 4f in the core can leave false steps in formation energy against La and Lu, which keep it in the valence. We haven't measured them in B3LYP. A frozen 4f shell overstates the lanthanides' contraction. In our r²SCAN tests against measured cells, insulators' volumes were typically 2% too large with Pr or Nd and 1 to 2% too small with Dy to Tm, against 0.5% too large with Y, La or Lu."], "values": {"volume_Å3_per_atom": 12.53, "density_g_per_cm3": 7.1, "formation_energy_eV_per_atom": -3.076, "band_gap_eV": 2.9, "least_direct_gap_eV": 2.9, "magnetic_order_without_4f_moments": "ferrimagnetic", "net_spin_moment_without_4f_moments_μB_per_formula_unit": 1.33, "largest_atomic_spin_moment_without_4f_moments_μB": 3.21}, "structure": {"cell": {"a": 6.156, "c": 11.45}, "sites": [["Ho", "2a", 0, 0, 0], ["Ho", "4b", "1/3", "2/3", 0.0442], ["Mn", "6c", 0.3338, 0, 0.2752], ["O", "2a", 0, 0, 0.2991], ["O", "4b", "1/3", "2/3", 0.2552], ["O", "6c", 0.307, 0, 0.112], ["O", "6c", 0.3593, 0, 0.4379]], "relaxed_in": "B3LYP", "starting_structure": "a measured one from the Crystallography Open Database", "before_relaxation": {"space_group": "P6_3cm", "cell": {"a": 6.141, "c": 11.412}, "sites": [["Ho", "2a", 0, 0, 0], ["Ho", "4b", "1/3", "2/3", 0.0425], ["Mn", "6c", 0.3224, 0, 0.2731], ["O", "2a", 0, 0, 0.2968], ["O", "4b", "1/3", "2/3", 0.2561], ["O", "6c", 0.3054, 0, 0.1131], ["O", "6c", 0.3567, 0, 0.4405]]}}, "measured": ["Measured at an unlisted temperature: a = 6.141 Å and c = 11.412 Å (Muñoz et al., Chemistry of Materials 13, 1497, 2001; COD 4002323). The relaxed volume is 0.8% larger. In the measured cell, the relaxed fractional coordinates put every atom within 0.08 Å of its measured place."], "notes_on_the_results": {"notes": ["Relaxed HoMnO₃: space group P6_3cm, 30 atoms in the primitive cell, 12.53 Å³ per atom, 7.10 g/cm³", "Neighbours: Ho1 and Ho2 have 7 O at 2.27 to 2.42 Å. Mn has 5 O at 1.87 to 2.07 Å [MnO₅ trigonal bipyramid]. O1 and O2 have 3 Mn at 2.06 to 2.07 Å and 1 Ho at 2.30 to 2.42 Å. O3 and O4 have 1 Mn at 1.87 to 1.88 Å and 3 Ho at 2.27 to 2.32 Å. The shortest Ho–Mn distance is 3.29 Å, Mn–Mn 3.55 Å and Ho–Ho 3.55 Å.", "Formation energy: −3.076 eV per atom, from hcp Ho (space group P6_3/mmc, with weak antiferromagnetic 5d moments in B3LYP), antiferromagnetic δ-Mn (space group Im-3m, not its usual form) and O₂ molecules.", "Magnetism: undecided, since the lowest states are too close to rank with confidence. One has opposed spins and no net moment, and the results here are for another, which is ferrimagnetic, with a net moment of 1.33 μB per formula unit (μ₀M = 0.248 T). That doubt is from r²SCAN's search. Spins are opposed in 2/3 of the Mn–Mn pairs at 3.55 Å. The moments within atomic spheres, whose radii are about 0.4 of each atom's shortest bond and so grow with it, are Mn 3.21 and −3.18 μB. Ho's 4f moment is left out, since its 4f electrons are held in the core. r²SCAN searched the magnetic orders from 13 collinear starts, and its best with opposed spins was then relaxed in B3LYP, as were parallel spins. In B3LYP it lies 52 meV per Mn below them. In r²SCAN itself, the best order with opposed spins lies 46 meV per Mn below parallel spins. The parallel state has little or no gap there.", "r²SCAN had relaxed the crystal to 12.18 Å³ per atom.", "Band gap (B3LYP): 2.90 eV, direct, at Γ. Both edges belong to the majority spin. On this structure r²SCAN's gap is 0.99 eV, and direct."], "on_the_method": {"caveats": ["Its ground state is ferrimagnetic by opposed spins, unequal in size or number, on sites that are all alike in the starting structure."]}}, "run_times": {"this_calculation": ["The learned potential PET-OMat, first guess at the structure, which DFT may not use (30 atoms): 8 s on 4 vCPUs (AMD EPYC).", "Our DFT code, r²SCAN single point, 3 runs (30 atoms, spin-polarised): from 21 s (18 k-points) to 39 s (32 k-points) on 4 vCPUs, summing to 83 s.", "Our DFT code, r²SCAN single point, 23 runs (spin-polarised): from 9 s (30 atoms, 75 k-points, light settings) to 3.5 min (60 atoms, 72 k-points) on 16 vCPUs, summing to 23 min.", "Our DFT code, r²SCAN relaxation, 4 runs (spin-polarised): from 51 s (30 atoms, 144 k-points, 5 steps) to 1.8 min (60 atoms, 45 k-points, 6 steps) on 16 vCPUs, summing to 4.9 min.", "Our DFT code, B3LYP single point, 5 runs (30 atoms, spin-polarised): from 3.4 min (18 k-points) to 9.2 min (24 k-points) on 16 vCPUs, summing to 29 min.", "Our DFT code, PBEsol+U single point, 4 runs (30 atoms, spin-polarised): from 24 s to 27 s (both of those: 12 k-points) on 4 vCPUs (AMD EPYC), summing to 1.7 min.", "Our DFT code, PBEsol+U search for the lowest filling of the orbitals, 2 runs (30 atoms, spin-polarised, light settings): 19 s (12 k-points) and 37 s (18 k-points) on 4 vCPUs (AMD EPYC).", "Our DFT code, B3LYP relaxation, 2 runs (30 atoms, 18 k-points, spin-polarised, 6 steps): 11 to 22 min each on 16 vCPUs (AMD EPYC).", "Our DFT code, r²SCAN single point with band energies, 2 runs (30 atoms, 108 k-points, spin-polarised): 49 s (bands at 4 k-points) and 51 s (bands at 76 k-points) on 16 vCPUs.", "Together these used 25 vCPU-hours."]}}